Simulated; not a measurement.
{"material": "amorphous Hf₈₂La₉Sc₉ oxide", "family": "amorphous high-κ oxides", "design": {"base": "Hf", "second": "Sc", "second_percent": 9, "third": "La", "third_percent": 9, "fourth": null, "fourth_percent": 0, "nitrogen": 0}, "nominal_atomic_percent": {"Hf": 28.18, "La": 3.09, "O": 65.64, "Sc": 3.09}, "method": "One cell of this glass, which learned potentials quenched from the melt and DFT then relaxed. One cell's values scatter about the glass's. Springs kept the hot anions from pairing. So fast a quench leaves more disorder than a real glass has, and the composition may really crystallise or unmix. VASP then calculated the cells in r²SCAN+rVV10 at one k-point, without spin. A cell counts as relaxed if no force is over 0.15 eV/Å. A learned potential proposes how the ions follow a strain or a field, and directions in which it slides are pinned. That can leave one cell's modulus a fifth too high. The moduli are Voigt's averages, an upper bound. Neighbours are counted within 1.32 times the cation's usual distance to its three nearest anions, and their means are over the cations. The mean bond length averages each kind of bond's median. The formation energy is from the elements' crystals and molecules, whose runs had their own cutoff and k-meshes, with no correction. The electrons' responses are plain r²SCAN's. The spectrum is of independent electrons on a finer mesh, with the empty bands raised by HSE06's shift. Tauc's line is fitted where α is 30,000 to 200,000 per cm, and no gap is given where it ends well below the cells' lowest transitions. The index is at 633 nm, from ε∞ in a finite field, with that spectrum's dispersion.", "check_against_measurements": {"summary": "Against measurements on dense films and bulk glasses of oxides and oxynitrides, this method's mean error, and its root-mean-square error in a change, were: density 1% low and 5% (45 cases); Young's modulus 18% low and 21% (29 cases); index 1% high and 3% (34 cases); dielectric constant κ 3% low and 37% (76 cases); Tauc gap 13% low and 23% (31 cases, and 1 with no value). Over amorphous materials of all sorts, they were 1% high and 2% for 50 bond lengths, and 1% high and 13% for 53 coordination numbers. No formation energy or thermal conductivity was compared.", "properties": {"density": {"bar": "met", "least_change_taken_as_resolved": "12%"}, "Young's modulus": {"bar": "missed, with an error in a change of 21% (23% among films), against a bar of 11% and 64% for predicting no change", "least_change_taken_as_resolved": "26%"}, "refractive index": {"bar": "missed, with an error in a change of 4.1% among films, against a bar of 3.5% and 19% for predicting no change", "least_change_taken_as_resolved": "7%"}, "dielectric constant κ": {"bar": "missed, with an error in a change of 37% (45% among films), against a bar of 15% and 90% for predicting no change", "least_change_taken_as_resolved": "57%"}, "Tauc gap": {"bar": "missed, with an error in a change of 23%, against a bar of 9% and 39% for predicting no change", "least_change_taken_as_resolved": "26%"}, "mean bond length": {"bar": "missed, with an error in a change of 2.7% among films, against a bar of 2% and 22% for predicting no change", "least_change_taken_as_resolved": "4%"}, "mean coordination number": {"bar": "missed, with an error in a change of 13% (15% among films), against a bar of 10% and 69% for predicting no change", "least_change_taken_as_resolved": "17%"}}}, "atoms_in_the_cell": {"Hf": 28, "La": 3, "O": 65, "Sc": 3}, "density_g_per_cm3": 9.026, "youngs_modulus_gpa": 156.705, "mean_coordination": 6.559, "mean_bond_length_angstrom": 2.152, "formation_energy_ev_per_atom": -3.775, "bulk_modulus_gpa": 147.33, "shear_modulus_gpa": 59.235, "failures": [], "structure_from_the_learned_potential": {"cubic_cell_side_angstrom": 10.681, "positions_angstrom": {"Hf": [[0.226, 6.947, 8.436], [7.464, 1.08, 6.795], [7.142, 3.894, 3.711], [5.159, 9.912, 5.179], [4.94, 2.38, 9.063], [3.808, 2.434, 5.946], [5.687, 5.551, 6.499], [10.207, 8.733, 5.853], [1.187, 4.651, 5.316], [3.669, 7.981, 2.326], [7.456, 8.793, 8.206], [2.264, 2.512, 0.252], [6.908, 7.315, 3.629], [9.991, 6.49, 3.638], [6.457, 9.176, 0.794], [2.158, 0.057, 3.628], [3.85, 4.534, 3.493], [9.832, 3.489, 9.236], [2.658, 7.53, 5.82], [10.177, 0.072, 9.577], [7.731, 2.426, 0.783], [8.685, 4.252, 6.424], [0.145, 1.237, 5.806], [2.441, 10.42, 7.504], [4.777, 1.345, 1.922], [2.673, 10.126, 0.425], [9.592, 8.103, 0.534], [2.653, 4.681, 8.181]], "La": [[4.232, 7.68, 9.062], [1.361, 5.726, 0.834], [8.709, 10.438, 3.101]], "O": [[4.005, 1.233, 10.559], [2.847, 5.824, 4.695], [9.687, 10.124, 0.814], [8.233, 5.771, 2.969], [5.647, 7.65, 2.005], [3.817, 6.287, 7.168], [1.313, 0.821, 10.261], [2.593, 3.2, 4.317], [5.945, 9.295, 9.554], [6.449, 7.059, 7.763], [6.302, 2.329, 2.751], [0.761, 10.007, 5.026], [0.055, 7.33, 1.976], [4.555, 9.892, 1.433], [0.773, 7.461, 4.835], [3.03, 8.016, 0.451], [8.538, 10.514, 8.396], [6.719, 9.782, 6.606], [9.912, 5.484, 5.433], [0.799, 3.385, 1.215], [3.837, 9.121, 6.674], [1.957, 9.324, 2.217], [4.505, 3.794, 7.523], [0.086, 8.766, 9.618], [3.006, 9.666, 9.197], [3.556, 3.919, 9.971], [2.043, 3.41, 6.741], [2.556, 1.084, 1.858], [8.289, 4.166, 10.413], [1.316, 8.438, 7.179], [5.503, 1.148, 5.915], [8.705, 2.966, 2.496], [3.608, 1.385, 7.864], [4.202, 0.613, 3.778], [7.302, 5.362, 5.225], [5.094, 3.939, 5.005], [0.625, 4.961, 3.273], [8.058, 8.482, 1.946], [3.385, 8.823, 4.243], [8.852, 8.108, 4.444], [2.061, 6.319, 9.305], [5.461, 7.152, 5.006], [10.202, 6.336, 10.254], [7.072, 4.573, 7.672], [6.965, 0.438, 1.174], [7.719, 2.71, 5.388], [7.902, 7.802, 10.083], [0.293, 1.115, 3.52], [5.76, 4.98, 2.681], [9.276, 7.922, 7.474], [6.647, 1.751, 8.449], [9.121, 0.142, 5.63], [5.679, 5.947, 10.116], [9.561, 5.19, 8.121], [0.517, 0.411, 7.67], [1.141, 3.639, 9.358], [3.758, 3.268, 1.808], [2.361, 0.928, 5.673], [10.478, 3.1, 5.124], [9.286, 1.809, 10.309], [3.426, 5.965, 2.031], [9.346, 2.52, 7.508], [6.554, 9.453, 3.841], [5.914, 2.995, 0.179], [1.318, 5.853, 6.969]], "Sc": [[4.981, 4.736, 0.763], [10.676, 3.003, 2.968], [7.484, 5.773, 9.298]]}}, "structure_relaxed_by_dft": {"cubic_cell_side_angstrom": 10.663, "positions_angstrom": {"Hf": [[0.228, 6.938, 8.417], [7.459, 1.083, 6.79], [7.146, 3.871, 3.694], [5.156, 9.876, 5.171], [4.936, 2.375, 9.057], [3.819, 2.423, 5.938], [5.68, 5.546, 6.485], [10.171, 8.747, 5.858], [1.192, 4.647, 5.304], [3.674, 7.967, 2.334], [7.43, 8.784, 8.192], [2.253, 2.5, 0.251], [6.92, 7.294, 3.622], [9.991, 6.5, 3.637], [6.449, 9.145, 0.792], [2.155, 0.064, 3.631], [3.844, 4.513, 3.487], [9.82, 3.482, 9.212], [2.64, 7.517, 5.807], [10.164, 0.065, 9.56], [7.715, 2.407, 0.753], [8.68, 4.257, 6.398], [0.16, 1.253, 5.802], [2.44, 10.404, 7.491], [4.767, 1.338, 1.913], [2.664, 10.099, 0.43], [9.569, 8.09, 0.541], [2.656, 4.667, 8.166]], "La": [[4.219, 7.677, 9.029], [1.358, 5.726, 0.829], [8.667, 10.466, 3.089]], "O": [[3.992, 1.226, 10.547], [2.848, 5.823, 4.678], [9.665, 10.115, 0.823], [8.241, 5.752, 2.957], [5.648, 7.62, 1.998], [3.805, 6.262, 7.15], [1.309, 0.816, 10.237], [2.574, 3.189, 4.308], [5.921, 9.293, 9.532], [6.433, 7.055, 7.745], [6.286, 2.31, 2.761], [0.774, 9.993, 5.027], [0.067, 7.323, 1.965], [4.548, 9.863, 1.438], [0.767, 7.466, 4.828], [3.033, 7.99, 0.457], [8.529, 10.493, 8.368], [6.709, 9.762, 6.588], [9.901, 5.489, 5.418], [0.778, 3.388, 1.194], [3.823, 9.097, 6.674], [1.963, 9.3, 2.227], [4.512, 3.785, 7.518], [0.097, 8.754, 9.619], [2.991, 9.649, 9.186], [3.549, 3.907, 9.959], [2.046, 3.402, 6.727], [2.54, 1.079, 1.854], [8.256, 4.144, 10.374], [1.299, 8.427, 7.172], [5.494, 1.14, 5.917], [8.695, 2.919, 2.475], [3.608, 1.386, 7.858], [4.193, 0.62, 3.783], [7.288, 5.356, 5.2], [5.077, 3.934, 5.011], [0.638, 4.963, 3.263], [8.051, 8.459, 1.958], [3.384, 8.816, 4.24], [8.83, 8.09, 4.448], [2.052, 6.309, 9.293], [5.457, 7.172, 5.004], [10.141, 6.327, 10.223], [7.068, 4.577, 7.655], [6.954, 0.431, 1.154], [7.701, 2.704, 5.379], [7.856, 7.819, 10.091], [0.295, 1.125, 3.537], [5.758, 4.959, 2.679], [9.251, 7.901, 7.476], [6.656, 1.752, 8.459], [9.112, 0.14, 5.624], [5.662, 5.92, 10.074], [9.565, 5.166, 8.088], [0.509, 0.398, 7.659], [1.145, 3.625, 9.327], [3.748, 3.251, 1.81], [2.35, 0.94, 5.674], [10.446, 3.115, 5.116], [9.274, 1.8, 10.272], [3.428, 5.944, 2.021], [9.328, 2.506, 7.484], [6.54, 9.449, 3.816], [5.882, 2.974, 0.203], [1.32, 5.849, 6.95]], "Sc": [[4.962, 4.739, 0.769], [10.662, 3.009, 2.96], [7.48, 5.774, 9.284]]}}, "run_times": ["melt and quench on the learned potential PET-MAD-S 1.6 (with VASP's single points, to correct its pressure), 6 runs (99 atoms): 7,396 to 13,475 s each on 4 vCPUs (AMD EPYC).", "r²SCAN+rVV10 relaxation in VASP, 6 runs (99 atoms): 337 to 2,675 s each on 16 vCPUs (AMD EPYC, Intel Xeon).", "r²SCAN response to a field in VASP, 4 runs (99 atoms): 1,622 to 4,095 s each on 16 vCPUs (AMD EPYC, Intel Xeon).", "r²SCAN+rVV10 force constants in VASP, 4 runs (99 atoms): 887 to 1,207 s each on 16 vCPUs (AMD EPYC).", "r²SCAN+rVV10 elastic constants in VASP, 6 runs (99 atoms): 1,161 to 3,450 s each on 16 vCPUs (AMD EPYC, Intel Xeon).", "HSE06 levels in VASP, 4 runs (99 atoms): 214 to 532 s each on 16 vCPUs (AMD EPYC, Intel Xeon).", "r²SCAN optical spectrum in VASP, 4 runs (99 atoms): 625 to 969 s each on 16 vCPUs (AMD EPYC, Intel Xeon)."]}